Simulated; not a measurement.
{"formula": "Ca2Pt4Al3Sn", "space_group": "P-4m2", "property": "Mössbauer parameters", "of": {"nucleus": "119Sn"}, "method": {"name": "r²SCAN", "program": "dft", "known_error": "In our tests its isomer shifts missed 27 measured ones by 0.12 mm/s on average, and its splittings were typically a quarter off, and too large for tin(II)."}, "notes": ["The parameters are for atoms at rest. Velocities are for the γ ray of 23.87 keV. The splitting has the sign of eQVzz, for the excited level's tabulated quadrupole moment Q of −132 mb (Stone, IAEA, INDC(NDS)-0833, 2021).", "The isomer shift is against CaSnO₃ or SnO₂, from the density at the nucleus by a straight line that is fitted to the measured shifts of 27 sites. How well it ranks similar crystals hasn't been tested.", "Spin–orbit coupling is left out, which can move the gradients at and beside Pt and Sn. In our tests it moved some heavy elements' by next to nothing, and Bi's in Bi₂Se₃ by over half."], "values": {"sites": {"Sn": {"isomer_shift_mm_per_s": 1.54, "quadrupole_splitting_mm_per_s": 0.27, "Vzz_1e21_V_per_m2": -3.26, "asymmetry": 0, "Vzz_axis": "along c"}}}, "structure": {"cell": {"a": 4.367, "c": 10.244}, "sites": [["Ca", "2g", 0, 0.5, 0.2394], ["Pt", "1a", 0, 0, 0], ["Pt", "1b", 0.5, 0.5, 0], ["Pt", "2g", 0, 0.5, 0.6426], ["Al", "1c", 0.5, 0.5, 0.5], ["Al", "2g", 0, 0.5, 0.8806], ["Sn", "1d", 0, 0, 0.5]], "relaxed_in": "r²SCAN", "starting_structure": "a calculated one from the Alexandria database"}, "ground_state": {"method": "r²SCAN", "program": "dft", "energy_above_hull_meV_per_atom": 61, "magnetic_order": "none"}, "notes_on_the_results": {"notes": ["By Löwdin's projections, Sn's valence shell holds 1.31 s and 2.83 p electrons, of which the p orbital along the axis of Vzz holds 1.01 electrons, and the two across it 0.91 each on average. These counts move charge from anions to cations, so they compare only between sites with like neighbours, and to about 0.03 electron. In our tests an imbalance of under 0.2 electron followed the gradient poorly. In a few test crystals an s electron was worth about +3.6 mm/s of shift, and a p electron −0.4."]}, "run_times": {"this_property": ["r²SCAN single point with electric field gradients (10 atoms, 2,028 k-points): 17 s on 16 vCPUs (AMD EPYC).", "r²SCAN single point with electric field gradients (10 atoms, 968 k-points): 36 s on 4 vCPUs (AMD EPYC).", "r²SCAN single point (10 atoms, 432 k-points): 32 s on 4 vCPUs (AMD EPYC).", "Together these used 9.1 vCPU-minutes."]}}